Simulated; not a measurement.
{"formula": "Ba2ZnP2", "space_group": "Ibam", "property": "lattice thermal conductivity", "of": {"temperature_K": 300}, "method": {"name": "the phonons' Boltzmann equation with three-phonon, four-phonon and isotope scattering, and wave-like tunnelling between branches, on forces from r²SCAN+rVV10", "program": "The DFT code, phono3py 4.13 and FourPhonon 1.3, with our own scripts for the force constants", "known_error": "In our test of r²SCAN near 300 K on 44 crystals that are bonded in three dimensions, it lay typically 13% above single crystals' measured values and 50% above polycrystals', and one in ten was off by a factor of 2."}, "notes": ["The crystal is taken as perfectly ordered, and any mixing of its elements on one kind of site, as in a solid solution, would usually lower the conductivity, and greatly if their masses differ widely.", "The conductivity is a mean over directions, for the perfect lattice as it is at 0 K, whether or not that survives to this temperature.", "The force constants were fitted to the forces in 128 randomly displaced supercells, with Born charges found by perturbation theory with r²SCAN.", "The strongest bonds set the cubic forces' share, which says little of a loosely held atom.", "The carriers' medians are weighted by the heat that each mode carries, and that of the free path needn't be the product of the other two. These medians follow whichever modes still carry the heat, so more scattering can raise them.", "Branches are counted from the lowest at each wavevector.", "The phonons' mesh has 990 wavevectors, and a listed mode's share of the heat is that of all its equivalent wavevectors together. The modes nearest Γ also stand for the longer waves that the mesh misses, so their shares, and those of the lowest frequencies, depend on the mesh.", "Tunnelling between branches is in the conductivity, and is left out of the shares of the heat and of the medians.", "Wavevectors q are in the reciprocal axes of the conventional cell. After ≡ comes the shortest equivalent one."], "caution": "The crystal's structure or ground state is in some doubt; see the notes after the results.", "values": {"conductivity_W_per_m_K": 2.2, "conductivity_by_axis_W_per_m_K": {"a": 2.2, "b": 1.7, "c": 2.6}, "isotopically_pure_conductivity_W_per_m_K": 2.2, "conductivity_in_100_nm_grains_W_per_m_K": 1.5, "conductivity_by_axis_within_one_100_nm_grain_W_per_m_K": {"a": 1.5, "b": 1.1, "c": 1.9}, "frequency_below_which_heat_is_carried_in_100_nm_grains_cm-1": {"50%": 45, "90%": 131}, "percent_of_heat_by_the_lowest_three_branches_in_100_nm_grains": 67, "lattice_thermal_diffusivity_mm2_per_s": 1.6, "isochoric_heat_capacity_MJ_per_m3_K": 1.4, "heat_carriers": {"median_free_path_nm": 37, "median_speed_km_per_s": 2.0, "median_lifetime_ps": 15, "percent_of_heat_capacity_that_carries_half_the_heat": 0.8}, "frequency_below_which_heat_is_carried_cm-1": {"50%": 36, "90%": 89}, "percent_of_heat_by_frequency_cm-1": {"0 to 20": 17, "20 to 40": 38, "40 to 60": 23, "60 to 80": 10, "80 to 100": 4, "100 to 120": 1, "120 to 140": 1, "140 to 160": 2, "over 160": 4}, "percent_of_heat_by_branch": {"1": 26, "2": 25, "3": 26, "4": 2, "5": 2, "6": 2, "7 to 30": 16}, "modes_that_carry_the_most_heat": [{"branch": 3, "at": "q = (1/9, 1/5, 1/11)", "equivalent_wavevectors": 8, "frequency_cm-1": 34, "speed_km_per_s": 3.7, "lifetime_ps": 26, "percent_of_heat": 3.0}, {"branch": 3, "at": "q = (0, 1/5, 1/11)", "equivalent_wavevectors": 4, "frequency_cm-1": 26, "speed_km_per_s": 3.7, "lifetime_ps": 39, "percent_of_heat": 2.4}, {"branch": 3, "at": "q = (0, 0, 1/11)", "equivalent_wavevectors": 2, "frequency_cm-1": 21, "speed_km_per_s": 4.3, "lifetime_ps": 51, "percent_of_heat": 2.3}, {"branch": 3, "at": "q = (1/9, 1/5, 0)", "equivalent_wavevectors": 4, "frequency_cm-1": 30, "speed_km_per_s": 3.8, "lifetime_ps": 34, "percent_of_heat": 2.3}, {"branch": 2, "at": "q = (0, 1/5, 0)", "equivalent_wavevectors": 2, "frequency_cm-1": 10, "speed_km_per_s": 2.0, "lifetime_ps": 210, "percent_of_heat": 2.1}, {"branch": 1, "at": "q = (1/9, 0, 0)", "equivalent_wavevectors": 2, "frequency_cm-1": 12, "speed_km_per_s": 2.1, "lifetime_ps": 160, "percent_of_heat": 2.1}, {"branch": 3, "at": "q = (0, 1/5, 0)", "equivalent_wavevectors": 2, "frequency_cm-1": 22, "speed_km_per_s": 4.2, "lifetime_ps": 44, "percent_of_heat": 2.1}, {"branch": 3, "at": "q = (1/9, 0, 1/11)", "equivalent_wavevectors": 4, "frequency_cm-1": 29, "speed_km_per_s": 3.9, "lifetime_ps": 28, "percent_of_heat": 2.0}], "heat_capacity_weighted_anharmonic_linewidth_percent_of_frequency": 2.6, "cubic_forces_at_classical_thermal_displacements_percent_of_harmonic": 21, "four_phonon_percent_of_heat_carrying_phonons_scattering": 6, "tunnelling_percent_of_conductivity": 6}, "structure": {"cell": {"a": 6.747, "b": 13.142, "c": 6.366}, "sites": [["Ba", "8j", 0.1922, 0.36, 0], ["Zn", "4a", 0, 0, 0.25], ["P", "8j", 0.1978, 0.1052, 0]], "relaxed_in": "r²SCAN+rVV10", "starting_structure": "a calculated one, made by putting other elements into a structure from the Materials Project or the Crystallography Open Database and relaxing it with the learned potential PET-OMat"}, "ground_state": {"method": "r²SCAN+rVV10", "program": "dft", "energy_above_hull_meV_per_atom": 0, "magnetic_order": "none"}, "notes_on_the_results": {"notes": ["The conductivity would be 6% higher without four-phonon scattering, and 1% lower in the relaxation-time approximation.", "Our own correction for the longest sound waves, which phono3py's mesh samples poorly, gives 12% of the conductivity.", "The grains' walls are taken to scatter every phonon. The conductivity in grains includes 0.12 W/(m K) of tunnelling, which was calculated again with the walls' scattering added to the modes' widths. The values by axis within one grain include tunnelling.", "Tunnelling isn't calculated again for the mean values without four-phonon scattering and with one isotope of each element, but is held at 0.12 W/(m K).", "By the fitted force constants, the lowest optical mode at Γ is 67 cm⁻¹, moving the atoms mostly along b, with 87% of its kinetic energy on Ba and 11% on Zn; and the lowest mode of the waves that double the cell, at the zone-boundary point q = (0, 0, 1) ≡ (0, 1, 0), is 34 cm⁻¹, moving the atoms mostly along c, with 64% of its kinetic energy on Ba, 20% on Zn and 16% on P. Under 40 cm⁻¹ the fit can be off by tens of cm⁻¹, and can hide a weak instability. A mode can be low because its atoms are heavy, so these shares needn't show which atom is held most loosely.", "A separate calculation of its harmonic spectrum, by frozen waves, found no imaginary mode at its own wavevectors.", "The remaining notes are on the crystal's structure and ground state.", "At its size, the gap in r²SCAN+rVV10 is typically 20 to 40% too narrow, by our tests, and can be under half the real one."]}, "run_times": {"this_property": ["Drawing of randomly displaced supercells: 1 s on 4 vCPUs (AMD EPYC).", "r²SCAN+rVV10 single point, 120 runs: from 7 s (40 atoms, 4 k-points) to 27 s (50 atoms, 12 k-points) on 16 vCPUs (AMD EPYC), summing to 24 min.", "r²SCAN+rVV10 single point, 12 runs (30 atoms, 6 k-points): 16 to 20 s each on 4 vCPUs (AMD EPYC), summing to 3.6 min.", "r²SCAN DFPT permittivity and Born charges with their ground state (10 atoms, 75 k-points, 400-point k-mesh for the density and further k-points of its own for the field's response): 56 s on 16 vCPUs (AMD EPYC).", "phono3py and FourPhonon, phonon Boltzmann transport with three-phonon scattering and randomly sampled four-phonon processes, after a fit of force constants to given forces (10 atoms, 990 three-phonon q-points): 3.5 min on 16 vCPUs (AMD EPYC).", "Together these used 7.8 vCPU-hours."]}}